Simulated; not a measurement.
{"formula": "Sr2HgI4", "space_group": "R-3m", "property": "relaxed structure and formation energy", "method": {"name": "r²SCAN+rVV10", "program": "our DFT code", "known_error": "On layered crystals in our tests, it missed measured formation enthalpies by 0.08 eV per atom and volumes by 1.9% on average. Its competing phases and elements may have used any of our builds. Put on one zero, their energies agreed within 0.13 meV per atom in nine of ten, but about one magnetic run in fifty ended in another state."}, "notes": ["A learned potential took the relaxation's first steps, and DFT finished it. No distortion of lower symmetry was looked for, except any that an order of spins or orbitals brings, so the crystal may be unstable against one.", "The values with spin–orbit coupling rest on a further run, with no atom moved. All the others leave it out. In our tests on six compounds, our DFT code and VASP differed by 0.01 eV per atom on average in the coupling's effect on the formation energy.", "The hull is built from a list of measured and predicted phases of these elements, in the same method. Most of those were relaxed by a learned potential and then loosely by DFT, which in a few left the potential's cell as it was.", "A label such as I1 counts that element's sites, in the structure's order.", "Our list of phases has no other structure of this formula, so none was compared.", "The gap of a halide in r²SCAN+rVV10 is typically 25 to 35% too narrow, by our tests.", "With spin–orbit coupling a gap in r²SCAN+rVV10 is usually too narrow, so it needn't be nearer the real one than the gap without."], "structure": {"cell": {"a": 4.718, "c": 49.062}, "sites": [["Sr", "6c", 0, 0, 0.4286], ["Hg", "3a", 0, 0, 0], ["I", "6c", 0, 0, 0.1324], ["I", "6c", 0, 0, 0.2752]], "relaxed_in": "r²SCAN+rVV10", "before_relaxation": {"source": "a calculated one from the Alexandria database", "space_group": "R-3m", "cell": {"a": 4.819, "c": 54.934}, "sites": [["Sr", "6c", 0, 0, 0.4313], ["Hg", "3a", 0, 0, 0], ["I", "6c", 0, 0, 0.1308], ["I", "6c", 0, 0, 0.2682]]}}, "values": {"formation_energy_eV_per_atom": -1.591, "energy_above_hull_meV_per_atom": 76, "cohesive_energy_eV_per_atom": 3.08, "band_gap_eV": 3.61, "gap_is_direct": false, "least_direct_gap_eV": 3.7, "density_g_per_cm3": 4.65, "volume_Å3_per_atom": 45.04, "magnetic_order": "none", "formation_energy_with_spin_orbit_eV_per_atom": -1.562, "band_gap_with_spin_orbit_eV": 3.5, "least_direct_gap_with_spin_orbit_eV": 3.69, "dimensions_of_bonding": 2, "is_polar": false, "nearest_neighbours_Å": {"Sr–I": 3.28, "Hg–I": 3.94}, "neighbours": {"Sr": "6 I at 3.28 Å [SrI₆ octahedron]", "Hg": "6 I at 3.94 Å", "I1": "3 Sr at 3.28 Å", "I2": "3 Sr at 3.28 Å and 3 Hg at 3.94 Å"}, "lowest_mixture_of_other_formulas": [{"formula": "SrI2", "space_group": "Pnma", "share_of_atoms": 0.857, "formation_energy_eV_per_atom": -1.944, "structure_is_from": "the Materials Project"}, {"formula": "Hg", "share_of_atoms": 0.143}], "energy_above_that_mixture_meV_per_atom": 76}, "notes_on_the_results": {"notes": ["Through its 6 I, Sr shares edges with 6 Sr and 3 Hg, and corners with 3 Hg. Through its 6 I, Hg shares edges with 6 Sr and 6 Hg, and corners with 6 Sr.", "The strongest bonds, judged by their lengths, form layers, and the shortest contact between those is I–I at 4.32 Å.", "The formation energy is relative to fcc Sr (ferromagnetic in r²SCAN+rVV10, unlike the real metal; the moments lower that metal by about 8 meV per Sr atom), solid Hg and solid I₂.", "No moments survive from a start with parallel spins.", "The band gap is indirect, from the zone-boundary point k = (0, 0, 1.5) to the zone-boundary point k = (0, 0.5, 1). The least direct gap lies at the zone-boundary point k = (0, 0.5, 1). Here k is in the reciprocal axes of the conventional cell."]}, "run_times": {"relaxation_and_ground_state": ["The learned potential PET-MAD, first guess at the structure, which DFT may not use (7 atoms): 9 s on 4 vCPUs (AMD EPYC).", "Our DFT code, r²SCAN+rVV10 single point, 2 runs (7 atoms, 25 k-points): 9 s (spin-polarised) and 9 s on 4 vCPUs (Intel Xeon).", "Our DFT code, r²SCAN+rVV10 relaxation, 2 runs (7 atoms): 6 s (49 k-points, 2 steps) and 28 s (25 k-points, 6 steps) on 4 vCPUs (Intel Xeon).", "Our DFT code, r²SCAN+rVV10 relaxation (7 atoms, 128 k-points, 2 steps): 3 s on 16 vCPUs (AMD EPYC).", "Our DFT code, r²SCAN+rVV10 single point with band energies, 2 runs (7 atoms, 49 k-points): 16 s (bands at 30 k-points) and 23 s (bands at 35 k-points) on 4 vCPUs (Intel Xeon).", "Our DFT code, r²SCAN+rVV10+SOC single point with band energies, 2 runs (7 atoms, 25 k-points): 4 s (bands at 9 k-points) and 9 s (with a search for the band edges over many further k-points) on 16 vCPUs.", "Together these used 11 vCPU-minutes."]}}